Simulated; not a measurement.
{"material": "amorphous SiO₂/largely crystalline HfO₂ with an oxide layer of 50% Be and 50% Zr", "family": "dipole layers between amorphous silica and largely crystalline hafnia", "design": {"dopant": "Zr", "codopant": "Be", "share": 50}, "added_cations_1e14_per_cm2": {"Be": 3.63, "Zr": 3.63}, "method": "Learned potentials made this structure. NEP89 quenched the two films, and PET-MAD relaxed them, and then, with every mass set to 25 u, melted the middle of the stack at 5000 K, held it at 3200 K for 4.5 ps, cooled it to 1400 K in 9 ps and then to 100 K, and relaxed it. r²SCAN at 500 eV (PAW, Γ point, dipole correction) then relaxed it for up to 12 steps, towards 0.12 eV/Å. Atoms tagged 0 stayed where the potentials put them, and those tagged 2 moved as one body. The undoped stacks' and crystalline oxides' values were calculated beforehand in the DFT code, with the same PAW files. A threshold shift is the vacuum step of a blank, which is the same stack with a layer of HfO₂, less this stack's.", "check_against_measurements": "This method missed its check: for six elements, differences between mean shifts were 0.32 V off, where 0.25 was allowed and predicting no change gives 0.44. That supports a large change's direction, and not its size. The other quantities are unchecked. No measured shift was compared for Be. No measured shift was compared for Zr.", "limits": "There is no silicon channel, gate metal or fixed charge, and the layer was put at the interface by hand. The potentials have no explicit long-range electrostatics. PET-MAD's energies favour large dipoles more than r²SCAN's do, so it probably exaggerates differences between layers. The slab's free faces can set its gap. The melt's height is fixed by an assumed volume for each oxide, which the added thickness mostly repeats.", "note": "This is one small glass. Its step scatters from glass to glass by 0.6 to 1.2 V, depending on the layer, so only the mean of many is a prediction. A state's shares are as the DFT code divides it among the atoms, and another division would give other shares.", "zero_of_the_shifts": "The blank only adds HfO₂ to HfO₂, which should shift nothing, yet its vacuum step lies 0.26 ± 0.05 V from that of the stack with no layer, for an unknown cause. So the zero of these shifts is unsure by about that much, and those from the blank were mostly more negative than the measured ones.", "threshold_shift_of_all_cells_V": {"mean": 0.034, "standard_error": 0.067, "cells": 128, "mean_from_the_stack_with_no_layer": 0.299}, "r2SCAN": {"vacuum_step_hafnia_less_silica_eV": -2.18, "slab_gap_eV": 3.831, "highest_filled_state_shares": {"O": 0.95, "Si": 0.02, "Hf": 0.0, "Be": 0.02, "Zr": 0.01}, "lowest_empty_state_shares": {"O": 0.4, "Si": 0.0, "Hf": 0.36, "Be": 0.0, "Zr": 0.24}, "threshold_shift_V": 0.34, "largest_force_left_eV_per_angstrom": 0.096, "dopants": {"Be": {"effective_coordination_number": 3.18, "oxygen_bond_angstrom": 1.568, "share_of_its_oxygens_on_Si": 0.62, "share_of_its_oxygens_on_Hf": 0.38}, "Zr": {"effective_coordination_number": 4.89, "oxygen_bond_angstrom": 2.076, "share_of_its_oxygens_on_Si": 0.2, "share_of_its_oxygens_on_Hf": 0.7}}, "Si_O_Si_bridges": 42, "oxygens_on_one_Si": 12, "O_O_bonds": 0}, "structure_from_the_learned_potentials": {"cell_angstrom": [10.5, 10.5, 28.0], "elements": "O Si O Si O O Si Si O Si O Si O O O O Si O O O O Si Si O O O Si O O O O O Si O O O O Si O O O O Si O O Si Si Si O O O Si O O Si O O O O O O Si Si O O O O O Si Si Si Si O Hf O O Hf O O O Hf Hf O O O Hf O Hf O Hf O O Hf O O O O Hf O O O O O Hf Hf O O Hf Hf O O Hf Hf O Hf O O Hf O O O O O O O O Hf O Hf O Hf O O O O O O Hf O O O Hf Hf Hf Be O Be O O Zr O O O O O Be Be O O Zr Zr O Zr O", "tags": "00111000011111000101011110011001010101110110101111110011011000000000001111222222211212111121222212111111212122222222212111122221112212121111211111111111111111111111", "positions_angstrom": [[10.264, 2.8, 5.291], [2.263, 7.018, 6.835], [4.363, 5.424, 12.563], [7.144, 1.283, 11.764], [4.082, 7.561, 10.452], [3.798, 2.827, 8.08], [10.419, 5.594, 7.331], [8.931, 3.667, 5.8], [3.517, 6.931, 5.832], [5.097, 8.19, 11.519], [4.409, 1.117, 9.855], [3.598, 2.48, 9.669], [9.976, 4.335, 12.09], [5.57, 9.538, 10.767], [2.628, 7.058, 8.416], [5.298, 7.05, 7.656], [6.586, 6.3, 8.248], [3.047, 9.698, 14.878], [7.691, 7.498, 8.313], [8.743, 6.594, 10.501], [1.378, 5.684, 6.652], [2.866, 0.751, 14.339], [8.053, 10.146, 13.79], [9.355, 2.568, 9.87], [0.692, 10.491, 10.912], [4.754, 1.205, 6.139], [3.985, 2.627, 6.476], [6.958, 1.127, 10.154], [2.142, 7.905, 17.011], [5.816, 10.239, 8.109], [1.142, 0.468, 5.921], [4.456, 8.222, 13.0], [9.658, 3.0, 8.361], [6.693, 0.066, 14.685], [2.437, 2.69, 5.927], [2.201, 3.945, 12.711], [10.167, 6.987, 8.107], [7.28, 6.103, 11.075], [3.998, 3.714, 10.617], [7.817, 10.378, 12.232], [7.506, 3.908, 5.013], [1.458, 8.155, 10.367], [5.705, 0.206, 9.67], [3.308, 9.922, 7.231], [0.366, 2.137, 12.116], [5.055, 7.336, 6.069], [0.588, 9.38, 9.774], [9.048, 7.496, 9.188], [6.452, 5.663, 9.73], [8.238, 2.449, 12.164], [9.53, 8.954, 9.647], [3.206, 4.672, 11.709], [1.452, 8.335, 6.327], [1.031, 9.946, 8.328], [2.616, 7.088, 10.018], [2.133, 2.019, 10.225], [5.306, 8.948, 5.845], [2.332, 5.696, 10.759], [6.455, 7.328, 11.759], [5.923, 6.235, 5.203], [10.247, 4.506, 8.513], [1.723, 9.815, 6.906], [6.281, 4.722, 5.774], [6.855, 5.044, 7.264], [4.933, 3.802, 5.846], [8.547, 2.899, 7.182], [9.44, 5.187, 6.109], [0.447, 2.175, 7.776], [0.943, 2.064, 6.206], [4.836, 10.209, 6.804], [1.557, 1.199, 11.496], [9.586, 2.919, 11.421], [9.798, 2.747, 17.188], [0.672, 9.275, 17.637], [0.702, 6.42, 22.923], [0.697, 8.862, 22.985], [9.451, 2.474, 22.562], [2.447, 6.469, 20.965], [4.197, 6.419, 22.922], [2.448, 1.222, 20.981], [2.448, 7.715, 22.554], [4.254, 4.235, 17.252], [7.788, 7.752, 18.752], [9.448, 9.194, 21.172], [5.533, 10.388, 17.148], [5.95, 2.474, 22.562], [4.203, 0.508, 19.373], [6.064, 1.117, 18.744], [0.628, 7.807, 19.06], [2.46, 6.698, 18.761], [5.945, 6.473, 20.964], [4.302, 7.817, 18.466], [0.701, 5.057, 21.446], [2.448, 3.94, 21.165], [7.699, 8.862, 22.987], [0.699, 3.619, 22.981], [6.942, 8.432, 16.326], [9.448, 7.718, 22.555], [10.083, 7.834, 16.557], [4.031, 5.292, 19.122], [9.792, 6.074, 14.598], [9.223, 0.602, 14.304], [2.643, 2.939, 17.741], [9.388, 6.637, 18.903], [4.199, 10.309, 21.463], [0.672, 10.486, 19.345], [9.451, 6.47, 20.968], [10.213, 1.798, 15.401], [7.7, 10.31, 21.465], [5.95, 3.945, 21.167], [7.7, 1.177, 22.94], [2.449, 2.472, 22.563], [0.699, 10.309, 21.463], [9.452, 3.94, 21.163], [7.702, 5.056, 21.444], [0.702, 1.175, 22.939], [4.197, 8.86, 22.983], [9.431, 1.3, 18.817], [4.2, 1.174, 22.938], [7.768, 2.478, 18.707], [5.566, 2.806, 17.645], [2.413, 10.364, 17.463], [0.648, 2.493, 19.279], [5.95, 9.198, 21.175], [7.702, 3.619, 22.977], [5.949, 1.226, 20.981], [5.948, 7.716, 22.554], [6.109, 5.412, 17.355], [8.336, 7.426, 15.446], [7.74, 0.08, 19.315], [4.198, 5.056, 21.446], [2.448, 9.195, 21.172], [7.714, 5.271, 19.353], [9.45, 1.221, 20.982], [0.784, 5.306, 19.362], [7.697, 6.422, 22.918], [9.874, 0.236, 17.098], [2.368, 1.278, 18.9], [2.061, 5.399, 17.083], [8.495, 8.623, 13.981], [4.198, 3.617, 22.979], [0.76, 3.945, 17.913], [3.94, 9.064, 16.78], [6.113, 6.737, 18.848], [6.519, 9.843, 16.067], [2.106, 7.304, 14.206], [0.747, 3.664, 12.972], [10.465, 3.503, 14.393], [4.328, 4.803, 15.4], [8.607, 4.578, 13.824], [7.119, 6.006, 14.654], [4.392, 7.679, 15.437], [5.86, 1.585, 12.635], [1.575, 1.334, 15.142], [4.253, 1.436, 14.712], [5.562, 1.118, 14.025], [3.366, 8.322, 14.149], [7.916, 3.49, 15.448], [7.438, 5.007, 12.217], [1.056, 6.589, 15.545], [5.108, 6.174, 14.209], [9.483, 5.255, 17.411], [7.682, 3.98, 17.361], [2.516, 0.755, 12.718]]}, "structure_after_r2SCAN": {"cell_angstrom": [10.5, 10.5, 28.0], "elements": "O Si O Si O O Si Si O Si O Si O O O O Si O O O O Si Si O O O Si O O O O O Si O O O O Si O O O O Si O O Si Si Si O O O Si O O Si O O O O O O Si Si O O O O O Si Si Si Si O Hf O O Hf O O O Hf Hf O O O Hf O Hf O Hf O O Hf O O O O Hf O O O O O Hf Hf O O Hf Hf O O Hf Hf O Hf O O Hf O O O O O O O O Hf O Hf O Hf O O O O O O Hf O O O Hf Hf Hf Be O Be O O Zr O O O O O Be Be O O Zr Zr O Zr O", "tags": "00111000011111000101011110011001010101110110101111110011011000000000001111222222211212111121222212111111212122222222212111122221112212121111211111111111111111111111", "positions_angstrom": [[10.264, 2.8, 5.291], [2.263, 7.018, 6.835], [4.454, 5.486, 12.46], [7.066, 1.546, 11.656], [4.092, 7.71, 10.383], [3.798, 2.827, 8.08], [10.419, 5.594, 7.331], [8.931, 3.667, 5.8], [3.517, 6.931, 5.832], [5.137, 8.299, 11.433], [4.238, 1.029, 9.815], [3.556, 2.477, 9.65], [10.042, 4.428, 12.002], [5.669, 9.648, 10.749], [2.628, 7.058, 8.416], [5.298, 7.05, 7.656], [6.586, 6.3, 8.248], [3.116, 9.818, 14.755], [7.691, 7.498, 8.313], [8.757, 6.62, 10.487], [1.378, 5.684, 6.652], [2.895, 0.874, 14.248], [8.054, 10.355, 13.601], [9.365, 2.559, 9.866], [0.721, 10.52, 10.901], [4.754, 1.205, 6.139], [3.985, 2.627, 6.476], [6.779, 1.393, 10.06], [2.271, 8.075, 16.852], [5.816, 10.239, 8.109], [1.142, 0.468, 5.921], [4.524, 8.329, 12.917], [9.658, 3.0, 8.361], [6.693, 0.221, 14.514], [2.437, 2.69, 5.927], [2.275, 3.99, 12.667], [10.167, 6.987, 8.107], [7.288, 6.166, 11.045], [4.054, 3.674, 10.6], [7.8, 10.648, 12.06], [7.506, 3.908, 5.013], [1.441, 8.155, 10.369], [5.648, 0.297, 9.631], [3.308, 9.922, 7.231], [0.334, 2.18, 12.123], [5.055, 7.336, 6.069], [0.59, 9.395, 9.776], [9.056, 7.521, 9.17], [6.446, 5.677, 9.735], [8.194, 2.664, 12.093], [9.529, 8.979, 9.643], [3.296, 4.69, 11.659], [1.452, 8.335, 6.327], [1.031, 9.946, 8.328], [2.642, 7.138, 10.005], [2.055, 2.143, 10.196], [5.306, 8.948, 5.845], [2.433, 5.724, 10.72], [6.472, 7.408, 11.708], [5.923, 6.235, 5.203], [10.247, 4.506, 8.513], [1.723, 9.815, 6.906], [6.281, 4.722, 5.774], [6.855, 5.044, 7.264], [4.933, 3.802, 5.846], [8.547, 2.899, 7.182], [9.44, 5.187, 6.109], [0.447, 2.175, 7.776], [0.943, 2.064, 6.206], [4.836, 10.209, 6.804], [1.533, 1.274, 11.456], [9.6, 3.0, 11.392], [9.904, 2.933, 17.065], [0.809, 9.468, 17.459], [0.848, 6.63, 22.743], [0.842, 9.072, 22.805], [9.597, 2.684, 22.382], [2.593, 6.68, 20.785], [4.343, 6.629, 22.742], [2.594, 1.432, 20.801], [2.593, 7.926, 22.374], [4.402, 4.42, 17.079], [7.937, 7.944, 18.584], [9.594, 9.404, 20.992], [5.662, 10.572, 16.996], [6.096, 2.684, 22.382], [4.348, 0.708, 19.209], [6.202, 1.31, 18.568], [0.762, 8.002, 18.883], [2.602, 6.882, 18.585], [6.091, 6.684, 20.784], [4.439, 8.009, 18.315], [0.847, 5.267, 21.266], [2.594, 4.15, 20.985], [7.845, 9.072, 22.807], [0.845, 3.829, 22.801], [7.066, 8.621, 16.173], [9.594, 7.928, 22.375], [10.21, 8.043, 16.376], [4.172, 5.484, 18.962], [9.905, 6.284, 14.432], [9.2, 0.804, 14.179], [2.797, 3.118, 17.585], [9.535, 6.833, 18.714], [4.344, 10.519, 21.283], [0.807, 10.678, 19.167], [9.597, 6.68, 20.788], [10.239, 1.959, 15.276], [7.846, 10.52, 21.285], [6.096, 4.155, 20.988], [7.846, 1.387, 22.76], [2.595, 2.682, 22.383], [0.844, 10.519, 21.283], [9.598, 4.15, 20.983], [7.848, 5.266, 21.264], [0.848, 1.385, 22.759], [4.343, 9.07, 22.803], [9.568, 1.497, 18.652], [4.346, 1.384, 22.758], [7.899, 2.675, 18.583], [5.723, 2.997, 17.476], [2.56, 10.534, 17.313], [0.799, 2.683, 19.113], [6.096, 9.408, 20.995], [7.848, 3.829, 22.797], [6.095, 1.436, 20.801], [6.094, 7.926, 22.374], [6.238, 5.596, 17.216], [8.473, 7.672, 15.247], [7.881, 0.275, 19.141], [4.344, 5.266, 21.266], [2.594, 9.405, 20.992], [7.87, 5.469, 19.174], [9.596, 1.431, 20.802], [0.93, 5.492, 19.184], [7.843, 6.632, 22.738], [9.984, 0.42, 16.939], [2.516, 1.463, 18.718], [2.222, 5.567, 16.92], [8.522, 8.832, 13.74], [4.344, 3.827, 22.799], [0.908, 4.119, 17.743], [4.076, 9.228, 16.614], [6.254, 6.944, 18.666], [6.625, 10.023, 15.912], [2.2, 7.434, 14.057], [0.81, 3.791, 12.907], [10.57, 3.694, 14.338], [4.508, 4.983, 15.243], [8.704, 4.76, 13.757], [7.266, 6.195, 14.599], [4.508, 7.811, 15.309], [5.809, 1.821, 12.567], [1.58, 1.42, 15.038], [4.257, 1.586, 14.66], [5.558, 1.304, 13.945], [3.454, 8.432, 14.061], [8.031, 3.629, 15.337], [7.429, 5.125, 12.234], [1.165, 6.734, 15.4], [5.265, 6.345, 14.021], [9.64, 5.446, 17.233], [7.809, 4.171, 17.24], [2.556, 0.873, 12.636]]}, "run_times": ["melt and quench of 2 cells with the learned potential PET-MAD, 64 runs (164 atoms): 2,131 to 5,766 s each on 4 vCPUs (AMD EPYC, Intel Xeon).", "r²SCAN relaxation, 128 runs (164 atoms): 101 to 643 s each on 16 vCPUs (AMD EPYC, Intel Xeon).", "HSE06 single point, 4 runs (164 atoms): 531 to 794 s each on 16 vCPUs (AMD EPYC, Intel Xeon)."]}